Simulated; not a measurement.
{"formula": "Zn2MoO4(SeO3)", "space_group": "P2_1", "property": "second-order optical susceptibility", "method": {"name": "r²SCAN perturbation theory to third order, for the electrons at low frequency with the ions held", "program": "The DFT code, with our own scripts for the figures over directions", "known_error": "In our tests on 17 crystals with gaps over 1.5 eV in r²SCAN, a main entry was typically 15% from the one measured with infrared light and at worst 3 times it, in NaNO₂, and small entries were far rougher."}, "notes": ["The response has local fields but no excitons, and keeps r²SCAN's own gap, which is about 4.2 eV on its k-mesh, though a mesh can miss the band edges.", "d is half of χ⁽²⁾, in Voigt's notation with x along a, y along b and z normal to both. Symmetry, and Kleinman's at low frequency, gives the entries that aren't listed, and all change sign in the inverted crystal.", "A powder's d is Kurtz and Perry's root mean square over orientations, which ignores phase matching. The largest d is a size, without its sign.", "r²SCAN can make the gap of an oxide of Zn far too narrow and the electrons' response too large, as in our tests it made ZnO's d₃₃ three times what Zu et al. (arXiv:2304.14532) measured.", "The remaining notes are on the crystal's structure and ground state.", "In a wide-gap oxide of Ti, V, Nb, Ta, Mo or W, the gap in r²SCAN is typically 0 to 15% below the measured edge of absorption, by our tests."], "structure": {"cell": {"a": 5.146, "b": 8.321, "c": 7.228, "beta": 98.66}, "sites": [["Zn", "2a", 0.0345, 0, 0.2726], ["Zn", "2a", 0.4394, 0.1767, 0.9853], ["Mo", "2a", 0.4272, 0.665, 0.4836], ["Se", "2a", 0.0391, 0.8783, 0.8854], ["O", "2a", 0.1664, 0.3426, 0.9512], ["O", "2a", 0.2043, 0.6993, 0.8799], ["O", "2a", 0.2206, 0.514, 0.5517], ["O", "2a", 0.2522, 0.846, 0.4498], ["O", "2a", 0.2594, 0.9773, 0.0489], ["O", "2a", 0.2946, 0.1869, 0.338], ["O", "2a", 0.478, 0.109, 0.7327]], "relaxed_in": "r²SCAN", "starting_structure": "a measured one from the Crystallography Open Database"}, "values": {"powder_d_pm_per_V": 0.94, "largest_d_with_pump_and_harmonic_polarised_alike_pm_per_V": 1.42, "light_polarised_for_that_d": "at θ = 64° from z and φ = 142° from x", "d_pm_per_V": {"d16": -1.1, "d23": -0.8, "d22": 0.3, "d14": 0.3}, "refractive_indices_for_light_polarised": {"along b": 1.871, "at θ = 50° from z and φ = 180° from x": 1.89, "at θ = 40° from z and φ = 0° from x": 1.904}, "miller_ratio_pm_per_V": 0.056}, "ground_state": {"method": "r²SCAN", "program": "dft", "energy_above_hull_meV_per_atom": 0, "magnetic_order": "none"}, "notes_on_the_results": {"notes": ["Miller's ratio is the powder's d over the cube of the mean linear susceptibility. The run bounds its own numerical error at 0.01 pm/V in an entry of d."]}, "run_times": {"this_property": ["r²SCAN DFPT Raman tensors and χ⁽²⁾ with their ground state (22 atoms, 18 k-points, 36-point k-mesh for the density and further k-points of its own for the field's response): 98 s on 16 vCPUs (AMD EPYC)."]}}